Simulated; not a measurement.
{"formula": "BaNi2Sc8O15", "space_group": "Cmc2_1", "property": "band gap", "method": {"name": "HSE06, without phonons or spin–orbit coupling", "program": "dft", "known_error": "In our tests on 44 magnetic insulators of 3d metals, HSE06 missed the measured gap, mostly an edge of absorption, by 0.7 eV on average, and was usually too wide."}, "notes": ["Excitations within a partly filled d shell can absorb light far below this gap.", "Coordinates of k are in the reciprocal axes of the conventional cell.", "The remaining notes are on the crystal's structure and ground state.", "r²SCAN+U can choose the wrong magnetic order, or give one to a crystal that really has none."], "caution": "The crystal's structure or ground state is in some doubt; see the notes after the results.", "values": {"band_gap_eV": 5.32, "gap_type": "direct", "valence_top_at": "zone-boundary point k = (1, 0, 0)", "conduction_bottom_at": "zone-boundary point k = (1, 0, 0)", "least_direct_gap_eV": 5.32, "sizes_of_the_largest_moments_within_atomic_spheres_μB": {"Ni": 1.69}}, "structure": {"cell": {"a": 11.98, "b": 10.741, "c": 9.735}, "sites": [["Ba", "4a", 0, 0.2249, 0.0076], ["Ni", "8b", 0.2442, 0.088, 0.1008], ["Sc", "4a", 0, 0.0645, 0.353], ["Sc", "4a", 0, 0.4386, 0.6262], ["Sc", "8b", 0.13, 0.3319, 0.3429], ["Sc", "8b", 0.1322, 0.1632, 0.637], ["Sc", "8b", 0.2365, 0.4125, 0.8744], ["O", "4a", 0, 0.1003, 0.7518], ["O", "4a", 0, 0.2468, 0.4853], ["O", "4a", 0, 0.395, 0.2236], ["O", "8b", 0.1257, 0.4819, 0.4825], ["O", "8b", 0.1283, 0.015, 0.4917], ["O", "8b", 0.1277, 0.3383, 0.7278], ["O", "8b", 0.1294, 0.1583, 0.2456], ["O", "8b", 0.2457, 0.248, 0.4874], ["O", "8b", 0.247, 0.4318, 0.2384]], "relaxed_in": "r²SCAN+U (U = 2.4 eV on Ni)", "starting_structure": "a calculated one from the Materials Project"}, "ground_state": {"method": "r²SCAN+U", "program": "dft", "energy_above_hull_meV_per_atom": 13, "band_gap_eV": 4.09, "magnetic_order": "antiferromagnetic", "kind_of_order_is_decided_in_this_method": false}, "notes_on_the_results": {"notes": ["The remaining notes are on the crystal's structure and ground state.", "The magnetic order is undecided, since the lowest states are too close to rank with confidence.", "The gap depends on the order: in r²SCAN+U and on the same k-points, another state, with a net moment of 2.0 μB per formula unit, has a gap that is 0.12 eV narrower."]}, "run_times": {"this_property": ["HSE06 single point with band energies (52 atoms, 8 k-points, bands at 5 k-points, spin-polarised): 2.2 min on 32 vCPUs (AMD EPYC)."]}}